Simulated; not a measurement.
{"material": "amorphous Si₂₄As₂₂Te₅₄", "family": "selector and phase-change alloys", "design": {"base": "Te", "second": "Si", "second_percent": 24, "third": "As", "third_percent": 22, "fourth": null, "fourth_percent": 0}, "nominal_atomic_percent": {"As": 22.0, "Si": 24.0, "Te": 54.0}, "method": "One cell of this glass, which learned potentials quenched from the melt and DFT then relaxed. One cell's values scatter about the glass's. The melts were cooled under a load, which was chosen to bring six trial glasses near their measured densities. So fast a quench leaves more disorder than a real glass has, and the composition may really crystallise or unmix. VASP then calculated the cells in r²SCAN+rVV10 at one k-point, without spin. A cell counts as relaxed if no force is over 0.15 eV/Å. A learned potential proposes how the ions follow a strain or a field, and directions in which it slides are pinned. That can leave one cell's modulus a fifth too high. The moduli are Voigt's averages, an upper bound. Neighbours are counted within 0.4 Å of the sum of their covalent radii but not across four-membered rings, and their means are over the atoms. The mean bond length averages each kind of bond's median. The formation energy is from the elements' crystals and molecules, whose runs had their own cutoff and k-meshes, with no correction. The electrons' responses are plain r²SCAN's. The spectrum is of independent electrons on a finer mesh, with the empty bands raised by HSE06's shift. Tauc's line is fitted where α is 100,000 to 400,000 per cm. The index is at 1550 nm, from that spectrum alone. The index leaves out the defects' absorption, below the Tauc gap or under 0.25 eV in r²SCAN. A nearly gapless cell's index can be a fifth from the others'.", "check_against_measurements": {"summary": "Against measurements on chalcogenide films and glasses, this method's mean error, and its root-mean-square error in a change, were: density 3% low and 4% (32 cases, and 1 with no value); Young's modulus 14% low and 20% (32 cases); index 7% high and 11% (18 cases); dielectric constant κ 4% high and 24% (8 cases, and 2 with no value); Tauc gap 22% low and 29% (27 cases). Over amorphous materials of all sorts, they were 1% high and 2% for 50 bond lengths, and 1% high and 13% for 53 coordination numbers. Between like materials the Tauc gap did no better than predicting no change. There were too few cases to judge dielectric constant κ. No formation energy or thermal conductivity was compared.", "properties": {"density": {"bar": "met", "least_change_taken_as_resolved": "10%"}, "Young's modulus": {"bar": "missed, with an error in a change of 20%, against a bar of 13% and 44% for predicting no change", "least_change_taken_as_resolved": "22%"}, "refractive index": {"bar": "missed, with an error in a change of 11%, against a bar of 3.5% and 22% for predicting no change", "least_change_taken_as_resolved": "13%"}, "mean bond length": {"bar": "missed, with an error in a change of 2.7% among films, against a bar of 2% and 22% for predicting no change", "least_change_taken_as_resolved": "4%"}, "mean coordination number": {"bar": "missed, with an error in a change of 13% (15% among films), against a bar of 10% and 69% for predicting no change", "least_change_taken_as_resolved": "17%"}}, "failed": {"Tauc gap, between like materials": "an error in a change of 29%, against a bar of 9% and 24% for predicting no change"}}, "atoms_in_the_cell": {"As": 22, "Si": 24, "Te": 54}, "density_g_per_cm3": 4.658, "youngs_modulus_gpa": 19.404, "mean_coordination": 2.72, "mean_bond_length_angstrom": 2.547, "formation_energy_ev_per_atom": 0.035, "static_dielectric_constant": 13.152, "refractive_index": 3.316, "tauc_gap_ev": 1.013, "bulk_modulus_gpa": 14.762, "shear_modulus_gpa": 7.574, "electronic_dielectric_constant": 9.891, "hse06_gap_between_levels_at_gamma_ev": 1.093, "failures": [], "structure_from_the_learned_potential": {"cubic_cell_side_angstrom": 14.755, "positions_angstrom": {"As": [[12.907, 3.847, 14.463], [2.199, 12.314, 8.195], [9.094, 14.266, 5.094], [9.651, 11.069, 12.055], [7.714, 9.345, 8.75], [10.146, 1.164, 12.957], [5.141, 5.334, 1.47], [4.73, 9.18, 3.394], [11.257, 3.783, 5.235], [3.529, 10.168, 8.392], [12.88, 2.616, 1.86], [12.286, 13.433, 10.856], [5.238, 7.187, 10.582], [9.187, 2.476, 0.063], [0.687, 1.211, 10.883], [4.846, 12.744, 0.461], [3.61, 4.029, 14.732], [12.003, 6.668, 2.812], [3.429, 14.596, 11.746], [5.763, 4.737, 10.214], [14.022, 6.719, 8.257], [7.529, 3.975, 6.87]], "Si": [[10.593, 4.334, 14.42], [7.776, 1.893, 7.942], [10.616, 1.864, 1.86], [9.06, 12.101, 6.066], [2.82, 0.916, 2.095], [12.116, 8.819, 14.341], [11.57, 12.404, 12.771], [10.385, 13.877, 14.168], [4.323, 1.399, 10.204], [5.068, 1.441, 1.777], [2.949, 12.66, 10.441], [10.103, 11.861, 8.156], [12.456, 1.891, 13.129], [14.326, 14.01, 11.731], [8.205, 9.624, 4.391], [10.841, 0.233, 6.561], [3.345, 1.042, 8.135], [4.88, 6.915, 12.912], [3.545, 8.734, 1.339], [1.782, 8.911, 9.446], [5.423, 4.581, 7.806], [1.525, 10.361, 3.333], [12.707, 4.43, 3.429], [7.54, 7.372, 7.357]], "Te": [[0.22, 4.438, 4.61], [10.02, 5.096, 12.114], [1.011, 11.916, 11.916], [1.562, 8.698, 11.971], [1.571, 10.19, 0.824], [2.417, 6.238, 12.947], [10.391, 10.854, 4.312], [12.23, 13.018, 7.337], [12.243, 8.688, 11.848], [8.842, 12.769, 10.154], [13.662, 7.307, 0.882], [1.849, 6.639, 8.398], [13.841, 4.366, 7.157], [9.292, 3.086, 3.615], [8.425, 12.21, 14.114], [3.672, 3.105, 6.666], [5.096, 6.887, 6.806], [5.023, 9.151, 14.063], [4.293, 13.624, 7.249], [12.862, 11.213, 14.651], [6.995, 9.696, 2.19], [10.345, 9.378, 8.453], [6.628, 5.348, 13.828], [6.798, 10.978, 6.011], [6.849, 1.303, 10.216], [0.83, 0.728, 8.296], [14.323, 10.13, 8.895], [6.895, 0.592, 5.966], [5.06, 1.959, 14.096], [14.267, 11.455, 4.34], [12.555, 5.983, 11.453], [13.137, 2.552, 10.763], [1.331, 8.044, 4.385], [6.41, 14.12, 2.138], [9.745, 6.033, 1.485], [2.424, 6.592, 2.142], [5.694, 13.55, 12.772], [14.405, 13.926, 3.135], [10.174, 1.572, 8.582], [4.83, 11.016, 10.524], [1.956, 0.163, 4.358], [3.435, 3.63, 10.911], [2.439, 13.785, 0.489], [5.724, 3.443, 3.152], [9.699, 8.626, 0.298], [13.742, 8.791, 6.521], [8.777, 7.281, 5.16], [14.11, 0.224, 14.08], [3.656, 11.527, 3.994], [10.775, 14.111, 1.92], [8.662, 5.514, 8.651], [7.668, 8.059, 11.095], [12.557, 1.477, 5.228], [1.66, 3.07, 1.462]]}}, "structure_relaxed_by_dft": {"cubic_cell_side_angstrom": 14.864, "positions_angstrom": {"As": [[12.917, 3.714, 14.449], [2.208, 12.468, 8.444], [9.132, 14.424, 5.11], [9.759, 11.156, 12.041], [7.712, 9.487, 8.756], [10.121, 1.005, 13.063], [5.179, 5.467, 1.591], [4.791, 9.238, 3.382], [11.551, 3.798, 5.232], [3.492, 10.29, 8.571], [12.992, 2.536, 1.76], [12.599, 13.249, 10.912], [5.203, 7.301, 10.652], [9.218, 2.318, 0.091], [0.706, 1.176, 11.157], [4.963, 12.931, 0.447], [3.685, 4.194, 0.039], [12.214, 6.593, 2.689], [3.564, 14.814, 11.895], [5.833, 4.869, 10.369], [14.036, 6.772, 8.132], [7.502, 4.105, 6.876]], "Si": [[10.59, 4.179, 14.455], [7.788, 2.014, 7.929], [10.734, 1.773, 1.843], [9.083, 12.27, 6.127], [2.975, 1.007, 2.202], [12.204, 8.665, 14.278], [11.697, 12.401, 12.84], [10.476, 13.832, 14.267], [4.449, 1.505, 10.33], [5.211, 1.557, 1.854], [3.07, 12.828, 10.65], [10.128, 12.02, 8.212], [12.426, 1.703, 13.211], [14.529, 13.984, 11.905], [8.162, 9.785, 4.329], [10.916, 0.27, 6.543], [3.435, 1.107, 8.294], [4.744, 7.125, 12.996], [3.483, 8.898, 1.366], [1.666, 9.084, 9.585], [5.459, 4.688, 7.948], [1.49, 10.412, 3.558], [12.935, 4.351, 3.327], [7.511, 7.515, 7.343]], "Te": [[0.417, 4.291, 4.382], [9.943, 4.93, 12.154], [1.316, 12.093, 12.351], [1.438, 8.902, 12.128], [1.443, 10.334, 1.05], [2.278, 6.382, 12.943], [10.399, 10.942, 4.414], [12.271, 13.163, 7.415], [12.284, 8.483, 11.771], [8.927, 12.944, 10.221], [13.782, 7.082, 0.663], [1.709, 6.742, 8.617], [14.191, 4.393, 6.985], [9.527, 3.068, 3.652], [8.505, 12.184, 14.141], [3.766, 3.139, 6.778], [5.029, 6.985, 6.952], [4.758, 9.426, 14.086], [4.327, 13.747, 7.443], [12.832, 11.077, 14.741], [6.981, 9.889, 2.101], [10.337, 9.515, 8.46], [6.537, 5.671, 14.012], [6.814, 11.157, 6.001], [6.98, 1.378, 10.249], [0.928, 0.777, 8.541], [14.297, 10.202, 8.906], [6.927, 0.649, 5.972], [5.137, 2.141, 14.287], [14.504, 11.694, 4.687], [12.512, 5.738, 11.49], [13.148, 2.269, 10.846], [1.275, 8.022, 4.488], [6.51, 14.286, 2.116], [9.866, 5.874, 1.508], [2.462, 6.704, 2.146], [5.818, 13.737, 12.84], [14.716, 14.022, 3.24], [10.236, 1.769, 8.446], [4.905, 11.12, 10.666], [2.119, 0.244, 4.464], [3.525, 3.742, 11.05], [2.598, 14.004, 0.569], [5.973, 3.548, 3.212], [9.83, 8.402, 0.249], [13.869, 8.875, 6.464], [8.54, 7.381, 5.024], [14.103, 0.094, 14.227], [3.673, 11.519, 4.14], [10.898, 14.115, 1.902], [8.721, 5.672, 8.584], [7.636, 8.18, 11.109], [12.734, 1.435, 5.234], [1.691, 3.067, 1.418]]}}, "run_times": ["melt and quench on a learned NEP in LAMMPS, and an anneal on PET-MAD-S 1.6, 6 runs (100 atoms): 991 to 1,262 s each on 4 vCPUs (AMD EPYC).", "r²SCAN+rVV10 relaxation in VASP, 6 runs (100 atoms): 634 to 1,842 s each on 16 vCPUs (AMD EPYC).", "r²SCAN response to a field in VASP, 3 runs (100 atoms): 1,177 to 5,207 s each on 16 vCPUs (AMD EPYC, Intel Xeon).", "r²SCAN+rVV10 force constants in VASP, 2 runs (100 atoms): 538 to 697 s each on 16 vCPUs (AMD EPYC, Intel Xeon).", "r²SCAN+rVV10 elastic constants in VASP, 6 runs (100 atoms): 813 to 2,909 s each on 16 vCPUs (AMD EPYC, Intel Xeon).", "HSE06 levels in VASP, 4 runs (100 atoms): 170 to 227 s each on 16 vCPUs (AMD EPYC).", "r²SCAN optical spectrum in VASP, 4 runs (100 atoms): 537 to 942 s each on 16 vCPUs (AMD EPYC, Intel Xeon).", "r²SCAN response to a field in VASP, with no result: 6,885 s on 16 vCPUs (AMD EPYC)."]}